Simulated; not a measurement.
{"formula": "Ba4Ta2O9", "space_group": "P6_3/m", "property": "point defect", "of": {"defect": "Cl on O's site", "site": ["O", "12i", 0.1089, 0.3562, 0.6084]}, "method": {"name": "HSE06 supercell at one k-point, with the atoms held where r²SCAN left them after a search in PBEsol, and corrected for its size", "program": "VASP 6.6.1, with our DFT code for the band gap and the permittivities, and pydefect 0.10.1 for the correction", "known_error": "Twenty donors' levels were 0.13 eV from measured ones on average, but the eight deeper than 0.1 eV were 0.3 off and the worst 1.2."}, "notes": ["A charge more negative than −1 would be unusual for this defect, and isn't counted. Its last electrons may be trapped on the host's atoms beside it.", "Only the nearest neighbours are listed, so longer bonds may be left out.", "In such a compound of Ta, HSE06's gap may be too wide as well as too narrow, and the levels' depths err with it.", "The remaining notes are on the crystal's structure and ground state.", "In a wide-gap oxide of Ti, V, Nb, Ta, Mo or W, the gap in r²SCAN is typically 0 to 15% below the measured edge of absorption, by our tests."], "caution": "Some of these results are doubtful; see the notes after them.", "values": {"host_band_gap_eV": 5.59, "stable_charges": [1, 0, -1], "further_charges_may_be_stable": true, "transition_levels": [{"charges": "+1/0", "above_valence_band_eV": 4.33, "below_conduction_band_eV": 1.26}, {"charges": "0/-1", "above_valence_band_eV": 4.87, "below_conduction_band_eV": 0.72}]}, "structure": {"cell": {"a": 6.095, "c": 16.528}, "sites": [["Ba", "2a", 0, 0, 0.25], ["Ba", "2b", 0, 0, 0], ["Ba", "4f", "1/3", "2/3", 0.1336], ["Ta", "4f", "1/3", "2/3", 0.6596], ["O", "6h", 0.4738, 0.046, 0.25], ["O", "12i", 0.1089, 0.3562, 0.6084]], "relaxed_in": "r²SCAN", "starting_structure": "a calculated one from the Materials Project"}, "ground_state": {"method": "r²SCAN", "program": "our DFT code", "energy_above_hull_meV_per_atom": 0, "magnetic_order": "none"}, "notes_on_the_results": {"notes": ["Charges from +1 to −3 were calculated, in a supercell of 90 atoms whose images lie 10.6 Å apart. There, at one mean-value k-point, away from Γ, VASP relaxed 19 defect structures with PBEsol, and then, with r²SCAN, the best at each charge that the defect held. A relaxation stops, often at its first step in the second functional, once it is predicted to gain under 4 meV more in the first or 8 meV in the second, and that gain is counted. One that runs out of steps may have up to 50 meV left. The size correction (after Kumagai and Oba) uses a static permittivity of 13.6 to 18.7 by axis. Of two sites it is on the one that is lowest at a charge of +1, by 0.36 eV in PBEsol. Its other charges were started only there, and on another site its levels may differ.", "VASP then ran HSE06 on five of the defect's structures and on the perfect cell, with the atoms held. Those are the states that were stable in r²SCAN or might become so, and the hybrid hasn't tested any other charge. The valence-band top is the perfect cell's highest level, moved by r²SCAN's step from its k-point to the true top, and the gap of 5.6 eV is HSE06's by our DFT code. These values leave out spin–orbit coupling, which hardly changes the ground state's gap.", "The study in r²SCAN has these doubts. At a charge of −3, but for the move of the conduction-band bottom to HSE06's, electrons are bound hardly more deeply than in the perfect crystal, if at all, and may lie on the host. So that charge isn't counted. Whether a charge more negative than −1 is stable isn't known, since that turns on an energy that this method can't give. The hybrid ran only on its structures, so a level beside a charge of −3 isn't settled here either.", "As the Fermi level rises through the gap, the defect's charge seems to go from +1 to 0, then −1, then −3. (+1/0) lies 4.33 eV above the valence-band top and 1.26 eV below the conduction-band bottom. (0/−1) lies 4.87 eV above the valence-band top and 0.72 eV below the conduction-band bottom. (−1/−3) isn't settled, and came out 5.31 eV above the valence-band top and 0.28 eV below the conduction-band bottom. It takes more than one electron at once, but there the charge −2 lies 0.04 eV higher, so near that a negative U isn't shown.", "Counting from the valence-band top, the study from r²SCAN's energies, in the same gap, has (+1/0) at 4.31 eV; (0/−1) at 4.82 eV; (−1/−3) at 5.19 eV. Not all of that study's levels are settled.", "At a charge of +1, it has 1 Ta at 2.59 Å, 3 Ba at 2.96 to 3.25 Å and 2 O at 2.98 to 3.02 Å, where O had 1 Ta at 1.89 Å, 2 Ba at 2.63 to 2.66 Å and 2 O at 2.93 Å, and lies 1.2 Å off the site. At a charge of 0, with one unpaired electron and 74% of the atoms' spin on one Ta, it has 1 Ta at 2.64 Å, 3 O at 2.85 to 3.19 Å and 4 Ba at 3.01 to 3.31 Å, where O had 1 Ta at 1.89 Å, 2 Ba at 2.63 to 2.66 Å and 2 O at 2.93 Å, and lies 1.6 Å off the site. At a charge of −1, it has 1 Ta at 2.62 Å, 3 O at 2.79 to 3.15 Å and 4 Ba at 2.99 to 3.21 Å, where O had 1 Ta at 1.89 Å, 2 Ba at 2.63 to 2.66 Å and 2 O at 2.93 Å, and lies 1.8 Å off the site. At a charge of −3, it has 1 Ta at 2.62 Å, 3 Ba at 3.04 to 3.24 Å and 2 O at 3.07 Å, where O had 1 Ta at 1.89 Å, 2 Ba at 2.63 to 2.66 Å and 2 O at 2.93 Å, and lies 1.1 Å off the site.", "That near the conduction-band bottom, and at so high a charge, (−1/−3) may not lie in the gap at all, given the error of the correction for the cell's size.", "The remaining notes are on the crystal's structure and ground state.", "The crystal's relaxation began in space group P2_1/c with 60 atoms in the primitive cell, and ended within 0.03 Å of the higher symmetry of space group P6_3/m."]}, "run_times": {"this_property": ["Our DFT code, HSE06 single point with band energies (30 atoms, 18 k-points, bands at 1 k-point): 2.2 min on 16 vCPUs (AMD EPYC).", "Our DFT code, r²SCAN single point with band energies (30 atoms, 50 k-points, bands at 4 k-points): 20 s on 4 vCPUs (AMD EPYC).", "Our DFT code, r²SCAN DFPT Γ-point phonons, permittivity and Born charges with their ground state (30 atoms, 32 k-points, further k-points of its own for the field's response): 2.1 min on 16 vCPUs (AMD EPYC).", "pydefect, finite-size charge corrections, 24 runs: 2 to 3 s each on 4 vCPUs (AMD EPYC), summing to 69 s.", "Its runs, timed or not, include those on the perfect crystal, and the semilocal search for the defect's structures."]}}